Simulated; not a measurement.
{"formula": "Ti4NbBi4", "space_group": "I4/m", "property": "relaxed structure and formation energy", "method": {"name": "r²SCAN", "program": "dft", "known_error": "On compounds other than oxides and halides in our tests, it missed measured formation enthalpies by 0.06 eV per atom and volumes by 1.6% on average. Its competing phases and elements may have used any of our builds. Put on one zero, their energies agreed within 0.13 meV per atom in nine of ten, but about one magnetic run in fifty ended in another state."}, "notes": ["A learned potential took the relaxation's first steps, and DFT finished it. No distortion of lower symmetry was looked for, except any that an order of spins or orbitals brings, so the crystal may be unstable against one.", "The values with spin–orbit coupling rest on a further run, with no atom moved and the spins started along c. All the others leave it out. In our tests on four compounds of Pb, formation energies lay 0.12 eV per atom below measured enthalpies on average without the coupling, and 0.03 below with it.", "The hull is built from a list of measured and predicted phases of these elements, in the same method. Most of those were relaxed by a learned potential and then loosely by DFT, which in a few left the potential's cell as it was.", "In our tests the cohesive energies of 22 transition metals missed by 0.4 eV per atom on average, and a compound carries its elements' errors in proportion.", "Without spin–orbit coupling, which lowers free atoms of Tl, Pb, Bi and Po, the cohesive energy is too high.", "The states at the Fermi level are averaged over about 0.1 eV.", "The formation energy is relative to ω-Ti (lower in r²SCAN than its usual form), bcc Nb and rhombohedral Bi.", "Our list of phases has no other structure of this formula, so none was compared."], "caution": "Some of these results are doubtful; see the notes after them.", "values": {"formation_energy_eV_per_atom": -0.245, "energy_above_hull_meV_per_atom": 0, "cohesive_energy_eV_per_atom": 4.06, "band_gap_eV": 0.0, "states_at_fermi_level_per_eV_per_atom": 0.66, "unenhanced_sommerfeld_coefficient_mJ_per_K2_per_mol_of_atoms": 1.56, "density_g_per_cm3": 8.84, "volume_Å3_per_atom": 23.37, "magnetic_order": "ferromagnetic", "kind_of_order_is_decided_in_this_method": false, "net_moment_μB_per_formula_unit": 1.84, "formation_energy_with_spin_orbit_eV_per_atom": -0.213, "band_gap_with_spin_orbit_eV": 0.0, "states_at_fermi_level_with_spin_orbit_per_eV_per_atom": 0.65, "dimensions_of_bonding": 3, "is_polar": false, "nearest_neighbours_Å": {"Ti–Bi": 2.87, "Ti–Nb": 2.92}, "neighbours": {"Ti": "5 Bi (2 at 2.87, 2 at 2.90 and 1 at 2.91 Å), 2 Nb at 2.92 Å and 2 Ti at 3.20 Å", "Nb": "8 Ti at 2.92 Å and 4 Bi at 3.13 Å [cuboctahedron]", "Bi": "5 Ti (2 at 2.87, 2 at 2.90 and 1 at 2.91 Å) and 1 Nb at 3.13 Å"}, "shortest_distances_of_other_pairs_Å": {"Nb–Nb": 3.69, "Bi–Bi": 3.69}, "lowest_mixture_of_other_formulas": [{"formula": "Ti5Bi4", "space_group": "I4/m", "share_of_atoms": 0.718, "formation_energy_eV_per_atom": -0.259, "structure_is_from": "Alexandria"}, {"formula": "Nb3Bi2", "space_group": "I4/mmm", "share_of_atoms": 0.185, "formation_energy_eV_per_atom": -0.067, "structure_is_from": "our own calculations"}, {"formula": "Ti8Bi9", "space_group": "P4/nmm", "share_of_atoms": 0.097, "formation_energy_eV_per_atom": -0.227, "structure_is_from": "the Materials Project"}], "energy_above_that_mixture_meV_per_atom": -24}, "structure": {"cell": {"a": 10.678, "c": 3.69}, "sites": [["Ti", "8h", 0.3189, 0.3899, 0], ["Nb", "2a", 0, 0, 0], ["Bi", "8h", 0.0668, 0.2856, 0]], "relaxed_in": "r²SCAN", "before_relaxation": {"source": "a calculated one, made by putting other elements into a structure from the Materials Project or the Crystallography Open Database and relaxing it with the learned potential PET-OMat", "space_group": "I4/m", "cell": {"a": 10.645, "c": 3.678}, "sites": [["Ti", "8h", 0.3208, 0.3871, 0], ["Nb", "2a", 0, 0, 0], ["Bi", "8h", 0.0633, 0.2904, 0]]}}, "notes_on_the_results": {"notes": ["The relaxed crystal is itself among the listed phases, one from our own calculations.", "The magnetic order is undecided, since the lowest states are too close to rank with confidence. DFT often gives a metal weak moments that the real one lacks, so this one's may not be real."]}, "run_times": {"relaxation_and_ground_state": ["r²SCAN single point, 5 runs (9 atoms): from 7 s (160 k-points, light settings) to 16 s (160 k-points, spin-polarised, light settings) on 4 vCPUs (AMD EPYC), summing to 59 s.", "r²SCAN single point, 14 runs: from 7 s (18 atoms, 80 k-points, spin-polarised, light settings) to 3.2 min (18 atoms, 324 k-points, spin-polarised) on 16 vCPUs (AMD EPYC), summing to 9.2 min.", "r²SCAN relaxation, 2 runs (9 atoms, 180 k-points): 9 s (4 steps) and 13 s (spin-polarised, 5 steps) on 16 vCPUs (AMD EPYC).", "r²SCAN single point with band energies (9 atoms, 648 k-points, bands at 166 k-points, spin-polarised): 28 s on 16 vCPUs (AMD EPYC).", "r²SCAN single point with density of states (9 atoms, 81 k-points, 648-point k-mesh for the density of states, spin-polarised): 15 s on 16 vCPUs (AMD EPYC).", "r²SCAN+SOC single point with density of states (9 atoms, 81 k-points, 648-point k-mesh for the density of states): 29 s on 16 vCPUs (AMD EPYC).", "Together these used 2.9 vCPU-hours."]}}